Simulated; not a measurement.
{"formula": "MgTiZn4", "space_group": "Pmmm", "property": "magnetic moments under pressure", "method": {"name": "r²SCAN, from cells of slightly less and more volume with the shape and atoms relaxed, at 0 K", "program": "dft", "known_error": "In our tests of r²SCAN on three strongly magnetic metals, the net moment's fall with pressure was within 12% of the measured one in two of them, but three times too small in YFe₂, and in 29 crystals whose d ln m/d ln V was 1 or more, another meta-GGA found no magnetic order in half, and typically differed by a factor of two in the rest."}, "notes": ["The remaining notes are on the crystal's structure and ground state.", "r²SCAN can give a metal moments that are too large, or that the real one lacks, and can choose the wrong order."], "structure": {"cell": {"a": 2.908, "b": 4.291, "c": 7.486}, "sites": [["Mg", "1a", 0, 0, 0], ["Ti", "1g", 0, 0.5, 0.5], ["Zn", "2s", 0.5, 0, 0.3377], ["Zn", "2t", 0.5, 0.5, 0.1699]], "relaxed_in": "r²SCAN", "starting_structure": "a calculated one from the Alexandria database"}, "values": {"log_moment_slope_with_log_volume": 1.62, "hydrostatic_bulk_modulus_GPa": 86.8}, "ground_state": {"method": "r²SCAN", "program": "dft", "energy_above_hull_meV_per_atom": 50, "magnetic_order": "antiferromagnetic"}, "notes_on_the_results": {"notes": ["With 2% less and more volume (steps of 0.02 in ln V), and the shape and atoms relaxed, in the same magnetic order, the pressure changes by +1.81 and −1.66 GPa, which is a bulk modulus of 86.8 GPa. Each 1% of volume changes a by 0.45%, b by 0.28% and c by 0.27%.", "The integral of the spin density's size, which is 0.22 μB per atom, changes by −3.22% when squeezed and by +3.26% when stretched, so d ln m/d ln V is 1.62."]}, "run_times": {"this_property": ["r²SCAN relaxation in a fixed cell, 6 runs (12 atoms, 480 k-points, spin-polarised): from 14 s (2 steps) to 35 s (4 steps) on 16 vCPUs (AMD EPYC), summing to 2.5 min."]}}